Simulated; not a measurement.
{"formula": "Pd12CuZn3", "space_group": "P4/mmm", "property": "optical response and colour of a metal", "method": {"name": "r²SCAN", "program": "dft", "known_error": "In our tests on 21 metals, its reflectance near 633 nm missed the measured one by 4 percentage points in the median, but by 19 to 28 in copper, TiN and AuAl₂, and in an earlier test by 38 in VN."}, "notes": ["The spectrum is that of independent particles, without local fields or spin–orbit coupling. The free electrons' damping isn't calculated, but taken as 0.1 eV. The transitions between bands are smeared by 0.1 eV, and their lifetimes, which would smooth peaks and dips, are left out.", "A reflectance is a flat surface's at normal incidence, and the colour is that of its mirror reflection in daylight. They and ε are means over polarisations. The film is free-standing and has that mean ε, and the sunlight is AM1.5G. The sphere is far smaller than the wavelength, and a value for a range is a mean over photon energy.", "The lowest plasmon is taken as the first energy at which ε₁ rises through zero with an ε₂ under 2, or under 5 if that zero is sharp."], "values": {"unscreened_plasma_energy_of_free_electrons_eV": 5.55, "least_unscreened_plasma_energy_over_polarisations_eV": 5.36, "polarisation_of_plasmon_and_onset": "none, as they are those of the mean ε", "lowest_plasmon_eV": null, "interband_onset_eV": null, "reflectance_percent": {"450 nm": 61, "550 nm": 63, "633 nm": 65, "650 nm": 66}, "permittivity_at_633_nm": {"ε1": -10, "ε2": 17}, "interband_ε2": {"0.5 eV": 115, "0.75 eV": 53, "1 eV": 27, "1.25 eV": 21, "1.5 eV": 20, "2 eV": 16, "3 eV": 9.2, "5 eV": 5.8}, "plasmonic_quality_−ε1/ε2_at_633_nm": 0.6, "colour_CIELAB": {"L*": 83, "a*": 1, "b*": 1, "C*": 2}, "sunlight_absorbed_by_an_opaque_piece_percent": 29, "daylight_through_a_10_nm_film_percent": 25, "width_of_hyperbolic_range_eV": 0.0, "absorption_of_a_small_sphere_in_water_um2_per_um3": {"400 to 700 nm": 18, "700 to 1350 nm": 4.1}, "mean_interband_ε2_from_800_to_2500_nm": 40}, "structure": {"cell": {"a": 3.858, "c": 15.495}, "sites": [["Pd", "1a", 0, 0, 0], ["Pd", "1b", 0, 0, 0.5], ["Pd", "2g", 0, 0, 0.248], ["Pd", "4i", 0, 0.5, 0.1233], ["Pd", "4i", 0, 0.5, 0.374], ["Cu", "1c", 0.5, 0.5, 0], ["Zn", "1d", 0.5, 0.5, 0.5], ["Zn", "2h", 0.5, 0.5, 0.2491]], "relaxed_in": "r²SCAN", "starting_structure": "a calculated one from the Alexandria database"}, "ground_state": {"method": "r²SCAN", "program": "dft", "energy_above_hull_meV_per_atom": 35, "magnetic_order": "none"}, "notes_on_the_results": {"notes": ["The free electrons' plasma energy is 5.55 eV (5.6 across c and 5.4 along c). The mean ε₁ first rises through zero at 7.25 eV, but with an ε₂ of 2.7 that is too damped to count as a plasmon. With such a loss a zero counts only if its width is under a fifth of its energy, and this one's width is more than that energy. The mean ε has no plasmon up to 24 eV.", "The mean ε₂ of the transitions between bands is already over 1 at 0.3 eV, the lowest energy that is looked at, so no onset is given.", "The absorption of a small sphere of it in water has no strong, clear peak between 0.5 and 5 eV, but rises to 91 μm² per μm³ by 5 eV. The sphere's plasmon needs ε₁ near −3.5 and a small ε₂."]}, "run_times": {"this_property": ["r²SCAN single point with independent-particle optics (16 atoms, 256 k-points, 128-point k-mesh for the optics, 269 bands, k·p interpolation between the k-points): 6.0 min on 4 vCPUs (Intel Xeon)."]}}